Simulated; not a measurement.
{"formula": "CoSn2", "space_group": "Fm-3m", "property": "Bader charges", "method": {"name": "r²SCAN, with Bader's analysis of the density", "program": "our DFT code", "known_error": "In our tests on over 100 crystals, our DFT code's and VASP's mean charges of an element differed by 0.01 e in the median, and by about 0.3 e at most, in perchlorates, where our DFT code's match a calculation with all the electrons."}, "notes": ["A Bader charge is not an oxidation state: in a salt it's usually smaller, and in an alloy it also counts how the atoms share the space.", "Our own script averages the atoms' charges, and gives any maximum of the density on a bond between two like atoms of a non-metal or metalloid to those atoms.", "Electrons between the atoms, as in an electride, count as an atom's unless the density has a maximum there.", "The values leave out spin–orbit coupling.", "The remaining notes are on the crystal's structure and ground state.", "r²SCAN puts the magnetic metals Cr, Fe and Co too low in energy beside many of their compounds, so one that has been made can seem unstable, most of all where that element is among its competing phases. r²SCAN puts grey tin, the reference for Sn, about 0.1 eV per atom too far below white tin, the metal (against the real difference in Mehl et al., arXiv:2010.07168). So a metal's formation energy can be about 0.1 eV too high for each Sn atom, as our fit to measured intermetallics also finds, with a wide scatter. That changes its energy above the hull only where elemental Sn is a competing phase."], "values": {"mean_charges_e": {"Co": -0.53, "Sn": 0.27}, "mean_basin_volumes_Å3": {"Co": 14.9, "Sn": 21.5}}, "structure": {"cell": {"a": 6.141}, "sites": [["Co", "4a", 0, 0, 0], ["Sn", "8c", 0.25, 0.25, 0.25]], "relaxed_in": "r²SCAN", "starting_structure": "a calculated one from the Alexandria database"}, "ground_state": {"method": "r²SCAN", "program": "our DFT code", "energy_above_hull_meV_per_atom": 58, "magnetic_order": "none"}, "run_times": {"this_property": ["Our DFT code, r²SCAN single point with Bader charges (3 atoms, 15×15×15 k-mesh): 8 s on 4 vCPUs (AMD EPYC)."]}}